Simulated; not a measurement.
{"formula": "TaNbMnB4", "space_group": "Imm2", "property": "relaxed structure and formation energy", "method": {"name": "r²SCAN", "program": "dft", "known_error": "On magnetic metals in our tests, it missed measured formation enthalpies by 0.08 eV per atom and volumes by 2% on average. Its competing phases and elements may have used any of our builds. Put on one zero, their energies agreed within 0.13 meV per atom in nine of ten, but about one magnetic run in fifty ended in another state."}, "notes": ["A learned potential took the relaxation's first steps, and DFT finished it. No distortion of lower symmetry was looked for, except any that an order of spins or orbitals brings, so the crystal may be unstable against one.", "The values with spin–orbit coupling rest on a further run, with no atom moved and the spins started along c. All the others leave it out.", "The hull is built from a list of measured and predicted phases of these elements, in the same method. Most of those were relaxed by a learned potential and then loosely by DFT, which in a few left the potential's cell as it was.", "In our tests the cohesive energies of 22 transition metals missed by 0.4 eV per atom on average, and a compound carries its elements' errors in proportion.", "The states at the Fermi level are averaged over about 0.1 eV.", "A label such as B1 counts that element's sites, in the structure's order.", "Our list of phases has no other structure of this formula, so none was compared.", "r²SCAN can give a metal moments that are too large, or that the real one lacks, and can choose the wrong order."], "structure": {"cell": {"a": 3.063, "b": 3.236, "c": 13.722}, "sites": [["Ta", "2a", 0, 0, 0], ["Nb", "2b", 0, 0.5, 0.3081], ["Mn", "2a", 0, 0, 0.6287], ["B", "2a", 0, 0, 0.172], ["B", "2a", 0, 0, 0.4443], ["B", "2b", 0, 0.5, 0.7397], ["B", "2b", 0, 0.5, 0.8744]], "relaxed_in": "r²SCAN", "before_relaxation": {"source": "a calculated one from the Open Quantum Materials Database", "space_group": "Imm2", "cell": {"a": 3.075, "b": 3.237, "c": 13.718}, "sites": [["Ta", "2a", 0, 0, 0], ["Nb", "2b", 0, 0.5, 0.3066], ["Mn", "2a", 0, 0, 0.6285], ["B", "2a", 0, 0, 0.1706], ["B", "2a", 0, 0, 0.4437], ["B", "2b", 0, 0.5, 0.7377], ["B", "2b", 0, 0.5, 0.8735]]}}, "values": {"formation_energy_eV_per_atom": -0.7, "energy_above_hull_meV_per_atom": 24, "cohesive_energy_eV_per_atom": 6.75, "band_gap_eV": 0.0, "states_at_fermi_level_per_eV_per_atom": 0.24, "unenhanced_sommerfeld_coefficient_mJ_per_K2_per_mol_of_atoms": 0.57, "density_g_per_cm3": 9.08, "volume_Å3_per_atom": 9.72, "magnetic_order": "ferromagnetic", "kind_of_order_is_decided_in_this_method": true, "net_moment_μB_per_formula_unit": 2.54, "formation_energy_with_spin_orbit_eV_per_atom": -0.7, "band_gap_with_spin_orbit_eV": 0.0, "states_at_fermi_level_with_spin_orbit_per_eV_per_atom": 0.25, "dimensions_of_bonding": 3, "is_polar": true, "nearest_neighbours_Å": {"B–B": 1.79, "Mn–B": 2.22, "Ta–B": 2.36, "Nb–B": 2.41}, "neighbours": {"Ta": "7 B at 2.36 Å, 4 Mn at 2.84 Å, 2 Nb at 3.05 Å and 4 Ta (2 at 3.06 and 2 at 3.24 Å)", "Nb": "12 B (4 at 2.41, 4 at 2.42 and 4 at 2.47 Å), 2 Mn at 2.90 Å, 2 Ta at 3.05 Å and 4 Nb (2 at 3.06 and 2 at 3.24 Å)", "Mn": "7 B (2 at 2.22, 4 at 2.31 and 1 at 2.53 Å), 4 Ta at 2.84 Å, 2 Nb at 2.90 Å and 2 Mn at 3.06 Å", "B1": "2 B at 1.79 Å (118° apart), 4 Mn at 2.31 Å, 1 Ta at 2.36 Å and 2 Nb at 2.47 Å", "B2": "2 B at 1.81 Å (116° apart), 4 Ta at 2.36 Å, 2 Nb at 2.47 Å and 1 Mn at 2.53 Å", "B3": "3 B (2 at 1.79 and 1 at 1.85 Å), 2 Mn at 2.22 Å and 4 Nb at 2.42 Å", "B4": "3 B (2 at 1.81 and 1 at 1.85 Å), 2 Ta at 2.36 Å and 4 Nb at 2.41 Å"}, "lowest_mixture_of_other_formulas": [{"formula": "NbMn2B4", "space_group": "Immm", "share_of_atoms": 0.5, "formation_energy_eV_per_atom": -0.605, "structure_is_by_analogy": true}, {"formula": "Ta2NbB4", "space_group": "Immm", "share_of_atoms": 0.5, "formation_energy_eV_per_atom": -0.844, "structure_is_from": "OQMD"}], "energy_above_that_mixture_meV_per_atom": 24}, "notes_on_the_results": {"notes": ["The formation energy is relative to bcc Ta, bcc Nb, antiferromagnetic δ-Mn (lower in r²SCAN than its usual form) and α-rhombohedral B."]}, "run_times": {"relaxation_and_ground_state": ["The learned potential PET-OMat, first guess at the structure, which DFT may not use (7 atoms): 10 s on 4 vCPUs (AMD EPYC).", "r²SCAN single point, 7 runs (7 atoms): from 9 s (144 k-points, spin-polarised) to 20 s (960 k-points, spin-polarised, light settings) on 4 vCPUs (AMD EPYC), summing to 1.7 min.", "r²SCAN single point, 13 runs (spin-polarised): from 7 s (14 atoms, 360 k-points, light settings) to 44 s (28 atoms, 240 k-points, light settings) on 16 vCPUs (AMD EPYC), summing to 4.3 min.", "r²SCAN relaxation, 3 runs (spin-polarised): from 14 s (7 atoms, 576 k-points, 6 steps) to 31 s (28 atoms, 144 k-points, 5 steps) on 16 vCPUs (AMD EPYC), summing to 69 s.", "r²SCAN single point with band energies (7 atoms, 1,280 k-points, bands at 512 k-points, spin-polarised): 22 s on 16 vCPUs (AMD EPYC).", "r²SCAN single point with density of states (7 atoms, 405 k-points, 3,240-point k-mesh for the density of states, spin-polarised): 11 s on 16 vCPUs (AMD EPYC).", "r²SCAN+SOC single point with density of states (7 atoms, 405 k-points, 3,240-point k-mesh for the density of states): 31 s on 16 vCPUs (AMD EPYC).", "Together these used 1.9 vCPU-hours."]}}